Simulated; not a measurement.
{"series": "Core levels of the dimethylaminosilanes, as free molecules", "what_changes": "the number of amino groups", "about": "These values are gathered from the members' own records, and the series may have further members that aren't given here. A pair of members is compared in the methods that have both. The methods disagree on it if two put it in opposite orders, each by more than any stated margin, and it's otherwise too close to tell if one is within that margin. Signs are counted likewise. A percentage is null where the mean size is within the margin. Agreement between methods doesn't show that they're right.", "quantities": [{"quantity": "Si 2p3/2 binding energy from the vacuum level, in eV", "methods_and_checks": ["Plane-wave PAW DFT in VASP 6.6.1, as the difference of total energies with and without a core hole, corrected on a surface for the hole's periodic images. Each functional takes the same structure, which r²SCAN+rVV10 in our DFT code relaxed, mostly from a learned potential's proposal. Each element's binding energies are tied to one measured line, so the functionals' agreement on their size shows little, and it's their changes between members that test them. The runs have a frozen core, and on our test molecules r²SCAN's 2p shifts of Al, Si, P and S were on average 6 to 7% larger than all-electron PySCF's, by up to 0.6 eV, and some metals' were off by as large a share or more. A small shift whose initial- and final-state parts nearly cancel can be off by a larger one. A member with unlike atoms of an element gives the sort that its note names. Unless the quantity names an element, that atom can be of another element from one member to the next, as the one that binds comes first. Outside metals each face has its own zero, its vacuum level, so a change of binding energy between faces includes that of their potentials, and spectra wouldn't show it as it stands. Members can differ in their site and coverage, and their own records have the known errors."], "members": [{"member": "SiH4", "note": "2p3/2 of Si bonded to 4 H", "r²SCAN": 107.1, "HSE06": 107.1, "RPBE": 107.1, "PBEsol": 107.1}, {"member": "SiH3(NMe2)", "note": "2p3/2 of Si bonded to 3 H and N", "r²SCAN": 106.71, "HSE06": 106.73, "RPBE": 106.66, "PBEsol": 106.68}, {"member": "SiH2(NMe2)2", "note": "2p3/2 of Si bonded to 2 H and 2 N", "r²SCAN": 106.34, "HSE06": 106.38, "RPBE": 106.26, "PBEsol": 106.28}, {"member": "SiH(NMe2)3", "note": "2p3/2 of Si bonded to H and 3 N", "r²SCAN": 106.16, "HSE06": 106.21, "RPBE": 106.06, "PBEsol": 106.08}, {"member": "Si(NMe2)4", "note": "2p3/2 of Si bonded to 4 N", "r²SCAN": 106.11, "HSE06": 106.15, "RPBE": 106.0, "PBEsol": 106.01}], "agreement": {"margin": 0.1, "all methods": {"on_each_member's_sign": {"agree": 5, "disagree": 0}, "on_each_pair's_order": {"agree": 9, "disagree": 0, "too_close_to_tell": 1}}, "HSE06 against r²SCAN": {"on_each_member's_sign": {"agree": 5, "disagree": 0}, "on_each_pair's_order": {"agree": 9, "disagree": 0, "too_close_to_tell": 1}, "mean_difference": 0.03, "mean_absolute_difference_as_percent_of_the_mean_size": 0.0, "mean_absolute_difference_in_changes_between_members_as_percent_of_their_mean_size": 4.7}, "RPBE against r²SCAN": {"on_each_member's_sign": {"agree": 5, "disagree": 0}, "on_each_pair's_order": {"agree": 9, "disagree": 0, "too_close_to_tell": 1}, "mean_difference": -0.068, "mean_absolute_difference_as_percent_of_the_mean_size": 0.1, "mean_absolute_difference_in_changes_between_members_as_percent_of_their_mean_size": 10.7}, "PBEsol against r²SCAN": {"on_each_member's_sign": {"agree": 5, "disagree": 0}, "on_each_pair's_order": {"agree": 9, "disagree": 0, "too_close_to_tell": 1}, "mean_difference": -0.054, "mean_absolute_difference_as_percent_of_the_mean_size": 0.1, "mean_absolute_difference_in_changes_between_members_as_percent_of_their_mean_size": 9.9}}}, {"quantity": "C 1s binding energy from the vacuum level, in eV", "methods_and_checks": ["Plane-wave PAW DFT in VASP 6.6.1, as the difference of total energies with and without a core hole, corrected on a surface for the hole's periodic images. Each functional takes the same structure, which r²SCAN+rVV10 in our DFT code relaxed, mostly from a learned potential's proposal. Each element's binding energies are tied to one measured line, so the functionals' agreement on their size shows little, and it's their changes between members that test them. The runs have a frozen core, and on our test molecules r²SCAN's 2p shifts of Al, Si, P and S were on average 6 to 7% larger than all-electron PySCF's, by up to 0.6 eV, and some metals' were off by as large a share or more. A small shift whose initial- and final-state parts nearly cancel can be off by a larger one. A member with unlike atoms of an element gives the sort that its note names. Unless the quantity names an element, that atom can be of another element from one member to the next, as the one that binds comes first. Outside metals each face has its own zero, its vacuum level, so a change of binding energy between faces includes that of their potentials, and spectra wouldn't show it as it stands. Members can differ in their site and coverage, and their own records have the known errors."], "members": [{"member": "SiH3(NMe2)", "note": "1s of C bonded to 3 H and N", "r²SCAN": 291.55, "HSE06": 291.55, "RPBE": 291.48, "PBEsol": 291.54}, {"member": "SiH2(NMe2)2", "note": "1s of C bonded to 3 H and N", "r²SCAN": 291.26, "HSE06": 291.27, "RPBE": 291.18, "PBEsol": 291.24}, {"member": "SiH(NMe2)3", "note": "1s of C bonded to 3 H and N", "r²SCAN": 291.11, "HSE06": 291.12, "RPBE": 291.03, "PBEsol": 291.1}, {"member": "Si(NMe2)4", "note": "1s of C bonded to 3 H and N", "r²SCAN": 290.99, "HSE06": 291.0, "RPBE": 290.91, "PBEsol": 290.97}], "agreement": {"margin": 0.1, "all methods": {"on_each_member's_sign": {"agree": 4, "disagree": 0}, "on_each_pair's_order": {"agree": 6, "disagree": 0}}, "HSE06 against r²SCAN": {"on_each_member's_sign": {"agree": 4, "disagree": 0}, "on_each_pair's_order": {"agree": 6, "disagree": 0}, "mean_difference": 0.0075, "mean_absolute_difference_as_percent_of_the_mean_size": 0.0, "mean_absolute_difference_in_changes_between_members_as_percent_of_their_mean_size": 1.6}, "RPBE against r²SCAN": {"on_each_member's_sign": {"agree": 4, "disagree": 0}, "on_each_pair's_order": {"agree": 6, "disagree": 0}, "mean_difference": -0.0775, "mean_absolute_difference_as_percent_of_the_mean_size": 0.0, "mean_absolute_difference_in_changes_between_members_as_percent_of_their_mean_size": 1.6}, "PBEsol against r²SCAN": {"on_each_member's_sign": {"agree": 4, "disagree": 0}, "on_each_pair's_order": {"agree": 6, "disagree": 0}, "mean_difference": -0.015, "mean_absolute_difference_as_percent_of_the_mean_size": 0.0, "mean_absolute_difference_in_changes_between_members_as_percent_of_their_mean_size": 2.2}}}, {"quantity": "N 1s binding energy from the vacuum level, in eV", "methods_and_checks": ["Plane-wave PAW DFT in VASP 6.6.1, as the difference of total energies with and without a core hole, corrected on a surface for the hole's periodic images. Each functional takes the same structure, which r²SCAN+rVV10 in our DFT code relaxed, mostly from a learned potential's proposal. Each element's binding energies are tied to one measured line, so the functionals' agreement on their size shows little, and it's their changes between members that test them. The runs have a frozen core, and on our test molecules r²SCAN's 2p shifts of Al, Si, P and S were on average 6 to 7% larger than all-electron PySCF's, by up to 0.6 eV, and some metals' were off by as large a share or more. A small shift whose initial- and final-state parts nearly cancel can be off by a larger one. A member with unlike atoms of an element gives the sort that its note names. Unless the quantity names an element, that atom can be of another element from one member to the next, as the one that binds comes first. Outside metals each face has its own zero, its vacuum level, so a change of binding energy between faces includes that of their potentials, and spectra wouldn't show it as it stands. Members can differ in their site and coverage, and their own records have the known errors."], "members": [{"member": "SiH3(NMe2)", "note": "1s of N bonded to 2 C and Si", "r²SCAN": 404.34, "HSE06": 404.37, "RPBE": 404.31, "PBEsol": 404.51}, {"member": "SiH2(NMe2)2", "note": "1s of N bonded to 2 C and Si", "r²SCAN": 403.99, "HSE06": 404.03, "RPBE": 403.94, "PBEsol": 404.15}, {"member": "SiH(NMe2)3", "note": "1s of N bonded to 2 C and Si", "r²SCAN": 403.75, "HSE06": 403.79, "RPBE": 403.7, "PBEsol": 403.91}, {"member": "Si(NMe2)4", "note": "1s of N bonded to 2 C and Si", "r²SCAN": 403.56, "HSE06": 403.59, "RPBE": 403.51, "PBEsol": 403.72}], "agreement": {"margin": 0.1, "all methods": {"on_each_member's_sign": {"agree": 4, "disagree": 0}, "on_each_pair's_order": {"agree": 6, "disagree": 0}}, "HSE06 against r²SCAN": {"on_each_member's_sign": {"agree": 4, "disagree": 0}, "on_each_pair's_order": {"agree": 6, "disagree": 0}, "mean_difference": 0.035, "mean_absolute_difference_as_percent_of_the_mean_size": 0.0, "mean_absolute_difference_in_changes_between_members_as_percent_of_their_mean_size": 1.6}, "RPBE against r²SCAN": {"on_each_member's_sign": {"agree": 4, "disagree": 0}, "on_each_pair's_order": {"agree": 6, "disagree": 0}, "mean_difference": -0.045, "mean_absolute_difference_as_percent_of_the_mean_size": 0.0, "mean_absolute_difference_in_changes_between_members_as_percent_of_their_mean_size": 2.3}, "PBEsol against r²SCAN": {"on_each_member's_sign": {"agree": 4, "disagree": 0}, "on_each_pair's_order": {"agree": 6, "disagree": 0}, "mean_difference": 0.163, "mean_absolute_difference_as_percent_of_the_mean_size": 0.0, "mean_absolute_difference_in_changes_between_members_as_percent_of_their_mean_size": 1.2}}}]}